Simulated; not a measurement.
{"formula": "Na2Mn3Br8", "space_group": "R-3m", "property": "orbital make-up of the electronic states", "method": {"name": "r²SCAN+U+rVV10 (U = 1.7 eV on Mn), with Löwdin's projections of the states", "program": "our DFT code", "known_error": "In our tests on eleven compounds of Cr to Ni, VASP's U, which acts on other orbitals than our DFT code's, gave the d states 1 to 9 points more of the valence edge, in one made the lowest empty state another band's, and moved the d states' centre up by up to 0.4 eV and the anion's p down by up to 0.6 in the five where those were compared, while another choice of orbitals often changes a share by 10 to 60% of itself."}, "notes": ["Our DFT code projects the states on free atoms' orbitals, made orthogonal by Löwdin's method, and our own script averages over energy, so counts and shares are approximate.", "A shell's centre is the mean energy of the middle 80% of its filled states, over all its element's atoms, and its marks are the means around their 10% and 90% points. Its count includes its share of the bonds, so a formally empty shell has one too.", "Energies are from the valence-band top, and states are counted down to −12 eV, or −17 for Br 4p. A shell may have gaps between its marks, so its centre is a mean and needn't be a level. Weight in a distant band can pull a mark far out, and the centre too.", "The U lowers the filled states of the shell that it acts on and raises the empty ones, so these figures depend on its size.", "The shares of the highest filled and the lowest empty state are means over any states that are degenerate with them. Those within 0.3 eV can differ, since a flatter band nearby can outweigh that state.", "The rest of the states lies in shells that aren't named, such as most elements' outer s, or in no orbital, as between the atoms. Most metals' empty p shells aren't projected on, so their neighbours' counts and shares take in part of that weight.", "These states are calculated without spin–orbit coupling, which would split Br 4p.", "The remaining notes are on the crystal's structure and ground state.", "In our tests on five chlorides and bromides, the gap in r²SCAN with a U was up to 1.5 eV too narrow.", "r²SCAN+U+rVV10 can choose the wrong magnetic order, or give one to a crystal that really has none."], "values": {"filled_shells": {"Mn 3d": {"electrons_per_atom": 5.2, "centre_eV": -3.21, "lower_mark_eV": -4.1, "upper_mark_eV": -1.1}, "Br 4p": {"electrons_per_atom": 5.6, "centre_eV": -2.02, "lower_mark_eV": -3.7, "upper_mark_eV": -0.6}}, "shares_within_0.3_eV_of_the_valence_band_top_percent": {"Br 4p": 77, "Mn 3d": 22, "the rest": 1}, "shares_within_0.3_eV_of_the_conduction_band_bottom_percent": {"Mn 3d": 88, "Br 4p": 1, "the rest": 10}, "shares_of_the_highest_filled_state_percent": {"Br 4p": 78, "Mn 3d": 22}, "shares_of_the_lowest_empty_state_percent": {"Mn 3d": 87, "Br 4p": 1, "the rest": 12}}, "structure": {"cell": {"a": 7.788, "c": 20.719}, "sites": [["Na", "6c", 0, 0, 0.3379], ["Mn", "9d", 0.5, 0, 0.5], ["Br", "6c", 0, 0, 0.0932], ["Br", "18h", 0.1616, 0.8384, 0.2402]], "relaxed_in": "r²SCAN+U+rVV10 (U = 1.7 eV on Mn)", "starting_structure": "a calculated one, made by putting other elements into a structure from the Materials Project or the Crystallography Open Database and relaxing it with the learned potential PET-OMat"}, "ground_state": {"method": "r²SCAN+U+rVV10", "program": "our DFT code", "energy_above_hull_meV_per_atom": 21, "magnetic_order": "antiferromagnetic"}, "run_times": {"this_property": ["Our DFT code, r²SCAN+U+rVV10 single point with density of states (26 atoms, 4×4×4 k-mesh, 9×9×9 k-mesh for the density of states, spin-polarised): 3.3 min on 16 vCPUs (Intel Xeon)."]}}